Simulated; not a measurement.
{"formula": "LaMg4Co", "space_group": "Pmma", "property": "surface energy and work function", "of": {"face": "(0 0 1)", "terminations": ["Mg, with 2 Mg at 0.30 Å beneath it as cut", "Co, with 2 Mg at 0.33 Å beneath it as cut"]}, "method": {"name": "r²SCAN on a slab", "program": "dft", "known_error": "In our r²SCAN tests, work functions were 0.2 eV too low on average and up to 0.7 (37 faces of 16 crystals), and five elements' mean surface energies within 21% of measurement; compounds' are untested."}, "notes": ["The slab has no spin, so any moment that Co would take up at the face is left out.", "The surface stress is rough: in our test on one face of a metal, it went from 0.8 to 1.9 N/m with the mesh and the thickness.", "The cut breaks 21.2 Mg–Mg (2.86 to 3.16 Å), 10.6 Mg–Co (2.70 to 3.10 Å) and 5.3 La–Mg (3.69 Å) bonds per nm², for the two new faces together.", "The slab's two sides differ, so its energy and stress are their means, and any pair of numbers is in the order of the terminations.", "The slab is bare and stoichiometric. A learned potential (PET-OMat) chose its cut and starting positions, from which r²SCAN relaxed it, with its middle held. A reconstruction may have been missed, and no other thickness was tried.", "The remaining notes are on the crystal's structure and ground state.", "r²SCAN puts the magnetic metals Cr, Fe and Co too low in energy beside many of their compounds, so one that has been made can seem unstable, most of all where that element is among its competing phases."], "values": {"mean_surface_energy_J_per_m2": 0.86, "work_function_eV": [3.66, 3.57], "mean_tensile_surface_stress_averaged_over_directions_N_per_m": 0.3, "outer_atoms_move_out_from_slab_middle_A": [{"Mg": 0.01}, {"Co": -0.28}]}, "structure": {"cell": {"a": 8.185, "b": 4.617, "c": 7.195}, "sites": [["La", "2e", 0.25, 0, 0.4427], ["Mg", "2a", 0, 0, 0], ["Mg", "2f", 0.25, 0.5, 0.0421], ["Mg", "4j", 0.0601, 0.5, 0.7086], ["Co", "2e", 0.25, 0, 0.7543]], "relaxed_in": "r²SCAN", "starting_structure": "a calculated one from the Alexandria database", "slab": {"atoms": 24, "thickness_A": 14.4, "surface_cell": {"a": 4.62, "b": 8.18, "gamma": 90.0}}}, "ground_state": {"method": "r²SCAN", "program": "dft", "energy_above_hull_meV_per_atom": 100, "magnetic_order": "none"}, "run_times": {"this_property": ["The learned potential PET-OMat, first guess at the structure, which DFT may not use (12 atoms): 8 s on 4 vCPUs (AMD EPYC).", "The learned potential PET-OMat, screening and relaxations of candidate slabs, 3 runs (at most 112 atoms): from 47 s (1 face) to 6.5 min (12 faces) on 16 vCPUs, summing to 8.4 min.", "r²SCAN relaxation in a fixed cell, 4 runs (cell with vacuum): from 41 s (24 atoms, 40 k-points, 4 steps) to 2.4 min (48 atoms, 24 k-points, 7 steps) on 16 vCPUs, summing to 5.1 min.", "r²SCAN single point, 8 runs: from 12 s (12 atoms, 840 k-points) to 2.0 min (48 atoms, 48 k-points, cell with vacuum) on 16 vCPUs, summing to 6.1 min.", "Together these used 5.2 vCPU-hours.", "These runs were for 4 cuts of its faces together."]}}